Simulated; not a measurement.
{"reaction": "HfCl3(OEt) → HfCl3 + OEt", "what": "Loss of OEt from trichloro(ethoxo)hafnium as a radical, in the gas", "ligands": {"OEt": "ethoxo"}, "about": "Each species is calculated as one uncharged molecule in vacuum, in its lowest form found, whatever its form in a real solid, liquid or vapour. Molecules are chosen to fill series, and some have never been made.", "series": ["Loss of OEt from MCl3(OEt) as a radical, in the gas", "Loss of X from HfCl3X as a radical, in the gas", "Loss of OEt from Hf(OEt)Z3 as a radical, in the gas"], "method": {"program": "The DFT code, in Gaussian basis sets, with all electrons and scalar relativity (X2C).", "structures": "Shapes, conformers and spins were searched with the learned potential OrbMol-v2. The lowest few of each spin were then relaxed in PBE0-D3(BJ), which also gave the harmonic vibrations. That used x2c-TZVPPall on C and H, and the energies' basis on other atoms.", "energies": "Single points on those structures, each with a search for lower electronic states, in x2c-TZVPPall (quadruple zeta from K on) with added diffuse functions, and with no counterpoise correction. Open shells are unrestricted, and so is a singlet where that lowers it. Each species has the spin that is lowest in ωB97M-V, which is the main method. ωB97M(2) is a double hybrid. Its second-order term can fail badly for a partly filled d shell, above all in the first row.", "CCSD(T)": "On restricted Hartree–Fock orbitals, in x2c-TZVPPall, plus MP2's change on going to x2c-QZVPPall with added diffuse functions. Hf to Hg instead have cc-pwCVTZ-PP and cc-pwCVQZ-PP, with core potentials. The valence is correlated, with any shells just under it, and the rest is frozen. It isn't extrapolated to a complete basis.", "thermal_terms": "An ideal gas at 1 bar, of rigid rotors with PBE0-D3(BJ)'s unscaled harmonic vibrations. The entropy of modes under about 100 cm⁻¹ is damped by Grimme's formula. Only one conformer counts, so entropies and free energies of floppy molecules are rough. All the methods share these terms, and the spin–orbit shift.", "charges_and_bond_orders": "Intrinsic charges and spin populations come from the DFT code's own form of intrinsic atomic orbitals, and bond orders are Wiberg–Mayer indices in similar orbitals.", "spin_orbit_coupling": "Its shift is that of self-consistent two-component PBE0, in a triple-zeta basis with spin–orbit core potentials on heavy atoms. A light degenerate radical has its first-order lowering instead, and a free F, Cl or Br atom has its hydride's shift plus that lowering (an atom's from the DFT code's built-in PBE atom)."}, "check_against_measurements": "This reaction counts as unchecked, as the check had too few cases like it. On 30 measured transition metals' bond enthalpies (nearly all to F, Cl or methyl, and none of them to Zr or Hf), ωB97M-V is off by a mean of 18 kJ/mol (4.8%), and passes the marks that were set beforehand.", "check_of_the_search": "Of 139 random reactions that were searched again, with 2.5 times the effort and other random starts, 0 of 263 species and 2 of 32 saddles came out over 4 kJ/mol lower. The largest fall in a barrier was 41 kJ/mol (13%). The reaction enthalpies moved by a mean of 0.1 kJ/mol (0.04%). That leaves out 1 whose repeat hadn't ended.", "products_less_reactants": {"enthalpy_at_298_K_kJ_per_mol": {"ωB97M-V": 508.2, "PBE0-D3(BJ)": 493.2, "r²SCAN-D4": 492.8, "ωB97M(2)": 519.0, "CCSD(T)": 529.3}, "agreement": "The 5 values agree on its sign. They span 36 kJ/mol, or 7% of ωB97M-V's.", "its_parts_kJ_per_mol": {"ωB97M-V electronic energy": 523.9, "spin–orbit shift": -0.7, "PBE0-D3(BJ) zero-point energy": -16.3, "heating to 298 K": 1.4}, "PBE0-D3(BJ)_entropy_at_298_K_J_per_mol_K": 175, "ωB97M-V_Gibbs_energy_at_1_bar_kJ_per_mol": {"298 K": 456, "500 K": 419, "700 K": 382}, "D3(BJ)_dispersion's_part_of_PBE0's_value_kJ_per_mol": 10.0}, "the_broken_bond_in_PBE0-D3(BJ)": {"ligand": "OEt", "distances_Å": {"Hf–O": 1.858}, "bond_order": 1.17, "relaxed_force_constant_N_per_m": 501, "ligand's_intrinsic_charge_e": -0.24, "ligand's_Bader_charge_e": -0.56, "electronic_energy_to_part_the_unrelaxed_fragments_kJ_per_mol": 539, "their_relaxation_afterwards_kJ_per_mol": {"the rest": -25, "the ligand": -6}}, "ceilings_on_the_rate": {"method": "A rough ceiling, as no path was searched: the equilibrium constant, times the rate at which the two products would rejoin if every collision of hard spheres 5 Å across did so, and at most kT/h. A barrier to rejoining, a change of spin or the need to line up makes the real rate lower, perhaps by powers of ten. It's the forward rate alone, in the high-pressure limit, so a small molecule at a reactor's pressure can be far slower, and a surface far faster. The rates aren't checked against measurements, and an error of 10 kJ/mol changes one 8-fold at 300 °C. The methods share their entropies, whose error can be tenfold too, and isn't in the spread.", "200 °C": {"log10_of_the_rate_per_s": {"ωB97M-V": -37.0, "PBE0-D3(BJ)": -35.3, "r²SCAN-D4": -35.3, "ωB97M(2)": -38.2, "CCSD(T)": -39.3}, "spread_across_methods_in_powers_of_ten": 4.0, "in_ωB97M-V": {"set_by": "the products' parting", "ΔH_kJ_per_mol": 507, "log10_of_the_prefactor_of_exp(−ΔH/RT)_per_s": 19.0}}, "300 °C": {"log10_of_the_rate_per_s": {"ωB97M-V": -27.2, "PBE0-D3(BJ)": -25.8, "r²SCAN-D4": -25.8, "ωB97M(2)": -28.2, "CCSD(T)": -29.1}, "spread_across_methods_in_powers_of_ten": 3.3, "in_ωB97M-V": {"set_by": "the products' parting", "ΔH_kJ_per_mol": 506, "log10_of_the_prefactor_of_exp(−ΔH/RT)_per_s": 19.0}}, "400 °C": {"log10_of_the_rate_per_s": {"ωB97M-V": -20.3, "PBE0-D3(BJ)": -19.1, "r²SCAN-D4": -19.1, "ωB97M(2)": -21.1, "CCSD(T)": -21.9}, "spread_across_methods_in_powers_of_ten": 2.8, "in_ωB97M-V": {"set_by": "the products' parting", "ΔH_kJ_per_mol": 505, "log10_of_the_prefactor_of_exp(−ΔH/RT)_per_s": 18.9}}}, "species": [{"species": "HfCl3(OEt)", "name": "trichloro(ethoxo)hafnium", "formula": "C2H5Cl3HfO", "spin": "singlet", "starts_relaxed": {"by the learned potential": 24, "by DFT, until clearly higher": 2}, "in_PBE0-D3(BJ)": {"bonds_to_the_centre": [{"ligand": "Cl", "count": 3, "distances_Å": {"Hf–Cl": 2.327}, "bond_order": 1.0, "relaxed_force_constant_N_per_m": 243, "ligand's_intrinsic_charge_e": -0.36}, {"ligand": "OEt", "count": 1, "distances_Å": {"Hf–O": 1.858}, "bond_order": 1.17, "relaxed_force_constant_N_per_m": 501, "ligand's_intrinsic_charge_e": -0.24}], "angles_degrees": {"Cl–Hf–Cl": [111], "Cl–Hf–O": [108]}, "centre's_charge_e": {"intrinsic": 1.32, "Bader": 2.49}, "dipole_moment_D": 3.49, "highest_filled_level_eV": -9.0, "orbital_gap_eV": 7.76, "zero_point_energy_kJ_per_mol": 193.7, "entropy_at_298_K_J_per_mol_K": 451, "strongest_harmonic_infrared_bands_[cm⁻¹,km/mol]": [[382, 154], [394, 41], [1205, 556], [3046, 46], [3139, 42]], "atoms_Å": "Hf 0.000 0.000 0.000; Cl 2.154 0.749 0.462; Cl -1.302 1.731 -0.849; Cl 0.057 -1.786 -1.491; C -2.723 -0.204 2.936; C -1.429 -0.962 2.769; O -0.772 -0.584 1.586; H -3.216 -0.508 3.861; H -2.540 0.871 2.981; H -3.399 -0.404 2.104; H -1.609 -2.039 2.726; H -0.752 -0.770 3.607"}}, {"species": "HfCl3", "name": "hafnium trichloride", "formula": "Cl3Hf", "spin": "doublet", "⟨S²⟩_in_ωB97M-V": 0.751, "starts_relaxed": {"by the learned potential": 16, "by DFT, until clearly higher": 5}, "in_PBE0-D3(BJ)": {"bonds_to_the_centre": [{"ligand": "Cl", "count": 3, "distances_Å": {"Hf–Cl": 2.307}, "bond_order": 1.06, "relaxed_force_constant_N_per_m": 251, "ligand's_intrinsic_charge_e": -0.33}], "angles_degrees": {"Cl–Hf–Cl": [120]}, "centre's_charge_e": {"intrinsic": 1.0, "Bader": 1.93}, "centre's_intrinsic_spin_population": 1.05, "dipole_moment_D": 0.0, "highest_filled_level_eV": -6.13, "orbital_gap_eV": 3.63, "zero_point_energy_kJ_per_mol": 8.3, "entropy_at_298_K_J_per_mol_K": 347, "strongest_harmonic_infrared_bands_[cm⁻¹,km/mol]": [[393, 173]], "atoms_Å": "Hf 0.000 0.000 0.000; Cl 0.525 -2.243 0.124; Cl -2.089 0.659 -0.722; Cl 1.567 1.585 0.594"}}, {"species": "OEt", "name": "ethoxyl radical", "formula": "C2H5O", "smiles": "CC[O]", "spin": "doublet", "⟨S²⟩_in_ωB97M-V": 0.754}], "run_times": ["search over shapes, conformers and spins, with the learned potential OrbMol-v2, 3 runs (4 to 12 atoms): 13 to 68 s each on 4 vCPUs (AMD EPYC).", "PBE0-D3(BJ) relaxations and vibrations, in the DFT code (12 atoms): 378 s on 8 vCPUs (AMD EPYC).", "single points in four functionals, with PBE0's charges and bond orders, in the DFT code (12 atoms): 106 s on 8 vCPUs (AMD EPYC).", "PBE0-D3(BJ) relaxations and vibrations, in the DFT code, 2 runs (4 to 8 atoms): 45 to 500 s each on 4 vCPUs (AMD EPYC).", "single points in four functionals, with PBE0's charges and bond orders, in the DFT code, 2 runs (4 to 8 atoms): 31 to 69 s each on 4 vCPUs (AMD EPYC).", "PBE0 single points without and with spin–orbit coupling, in the DFT code, 3 runs (4 to 12 atoms): 19 to 28 s each on 4 vCPUs (AMD EPYC).", "CCSD(T) in a triple-zeta basis, and MP2 in a quadruple-zeta one, in the DFT code (12 atoms): 273 s on 16 vCPUs (AMD EPYC).", "CCSD(T) in a triple-zeta basis, and MP2 in a quadruple-zeta one, in the DFT code, 2 runs (4 to 8 atoms): 27 to 118 s each on 8 vCPUs (AMD EPYC).", "PBE0-D3(BJ) single points of the two unrelaxed fragments, in the DFT code (4 atoms): 17 s on 4 vCPUs (AMD EPYC)."]}